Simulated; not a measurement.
{"formula": "Ca2InGa", "space_group": "P4/mmm", "property": "electric field gradients and quadrupole couplings", "method": {"name": "r²SCAN", "program": "dft", "known_error": "In our tests on 74 crystals, 83 quadrupole couplings of various elements lay typically 10% from the measured ones, and within 25% four times in five, though small ones can be far off."}, "notes": ["The gradients are for atoms at rest. Vzz is the tensor's principal value of largest size. A coupling is the size of eQVzz/h, for the isotope's tabulated quadrupole moment Q (Stone, IAEA, INDC(NDS)-0833, 2021).", "Spin–orbit coupling is left out, which can move the gradients at and beside In. In our tests it moved some heavy elements' by next to nothing, and Bi's in Bi₂Se₃ by over half."], "caution": "Some of these results are doubtful; see the notes after them.", "values": {"sites": {"Ca": {"Vzz_1e21_V_per_m2": 0.1, "asymmetry": 0.0, "isotope": "43Ca", "quadrupole_coupling_size_MHz": 0.102, "highest_NQR_line_MHz": 0.022}, "In": {"Vzz_1e21_V_per_m2": -2.29, "asymmetry": 0.0, "isotope": "115In", "quadrupole_coupling_size_MHz": 42.7, "highest_NQR_line_MHz": 7.12}, "Ga": {"Vzz_1e21_V_per_m2": 0.93, "asymmetry": 0.0, "Vzz_axis": "along c", "isotope": "69Ga", "quadrupole_coupling_size_MHz": 3.86, "highest_NQR_line_MHz": 1.93}}}, "structure": {"cell": {"a": 3.715, "c": 7.606}, "sites": [["Ca", "2g", 0, 0, 0.2664], ["In", "1c", 0.5, 0.5, 0], ["Ga", "1d", 0.5, 0.5, 0.5]], "relaxed_in": "r²SCAN", "starting_structure": "a calculated one from the Alexandria database"}, "ground_state": {"method": "r²SCAN", "program": "dft", "energy_above_hull_meV_per_atom": 32, "magnetic_order": "none"}, "notes_on_the_results": {"notes": ["At Ga, a coarser mesh of k-points changes the gradient by 12%.", "By Löwdin's projections, Ga's p orbital along the axis of Vzz holds 0.77 electrons, and the two across it 0.79 each on average. These counts move charge from anions to cations, so they compare only between sites with like neighbours, and to about 0.03 electron. In our tests an imbalance of under 0.2 electron followed the gradient poorly.", "At Ca and In, a coarser mesh of k-points may change the gradient by up to a quarter, or by 0.04 × 10²¹ V/m² where it is small."]}, "run_times": {"this_property": ["r²SCAN single point with electric field gradients (4 atoms, 9,702 k-points): 15 s on 16 vCPUs (AMD EPYC).", "r²SCAN single point with electric field gradients (4 atoms, 3,872 k-points): 26 s on 4 vCPUs (AMD EPYC).", "r²SCAN single point (4 atoms, 1,944 k-points): 23 s on 4 vCPUs (AMD EPYC).", "Together these used 7.3 vCPU-minutes."]}}